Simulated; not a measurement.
{"formula": "ZnTi(BO3)2", "space_group": "P2_1/c", "property": "point defect", "of": {"defect": "Ti vacancy"}, "method": {"name": "r²SCAN supercell at one k-point, searched from several starting structures in PBEsol, corrected for its size, and set against HSE06's band edges", "program": "VASP 6.6.1, with our DFT code for the band edges and the permittivity, and pydefect 0.10.1 for the correction", "known_error": "This sort of defect wasn't checked systematically, but donors' levels deeper than 0.1 eV were 0.4 eV from measured ones on average, and anion vacancies' 0.6 eV, and localised holes were up to 0.8 eV too deep; formation energies were 0.5 eV off for Schottky and Frenkel pairs, nearly all in halides, and a like calculation of neutral oxygen vacancies was 0.8 eV off."}, "notes": ["Charges from +4 to −4 were calculated, in a supercell of 120 atoms whose images lie 10.5 Å apart. There, at one mean-value k-point, away from Γ, VASP relaxed 83 defect structures with PBEsol, and then, with r²SCAN, the best at each charge that the defect held. A relaxation stops, often at its first step in the second functional, once it is predicted to gain under 4 meV more in the first or 8 meV in the second, and that gain is counted. One that runs out of steps may have up to 50 meV left. The size correction (after Kumagai and Oba) uses a static permittivity of 17 to 26 by axis.", "The remaining notes are on the crystal's structure and ground state.", "In a wide-gap oxide of Ti, V, Nb, Ta, Mo or W, the gap in r²SCAN is typically 0 to 15% below the measured edge of absorption, by our tests."], "caution": "Some of these results are doubtful; see the notes after them.", "structure": {"cell": {"a": 4.433, "b": 5.65, "c": 8.614, "beta": 119.54}, "sites": [["Zn", "2a", 0, 0, 0], ["Ti", "2d", 0.5, 0, 0.5], ["B", "4e", 0.2483, 0.1294, 0.7472], ["O", "4e", 0.0642, 0.6735, 0.904], ["O", "4e", 0.2742, 0.1959, 0.9081], ["O", "4e", 0.4766, 0.5385, 0.7628]], "relaxed_in": "r²SCAN", "starting_structure": "a calculated one from the Open Quantum Materials Database"}, "values": {"host_band_gap_eV": 4.38, "stable_charges": null, "transition_levels": [{"charges": "+4/+3", "above_valence_band_eV": 0.51, "below_conduction_band_eV": 3.88}, {"charges": "+3/+2", "above_valence_band_eV": null, "below_conduction_band_eV": null}, {"charges": "+2/+1", "above_valence_band_eV": null, "below_conduction_band_eV": null}, {"charges": "+1/0", "above_valence_band_eV": 1.54, "below_conduction_band_eV": 2.85}, {"charges": "0/-3", "above_valence_band_eV": 1.98, "below_conduction_band_eV": 2.4}, {"charges": "-3/-4", "above_valence_band_eV": 2.26, "below_conduction_band_eV": 2.12, "kind": "hole localised at the defect"}], "formation_energy_with_fermi_level_at_valence_band_top_eV": {"+4": 3.05, "+3": 3.55, "+2": null, "+1": 5.64, "0": 7.17, "-1": 9.55, "-2": 11.4, "-3": 13.12, "-4": 15.38}, "formation_energy_with_fermi_level_in_mid_gap_eV": 6.54, "growth_for_these_energies": {"favours_the_defect": "most", "chemical_potentials_from_elements_at_0_K_eV": {"Ti": -7.78}, "in_equilibrium_with": ["the phases into which the crystal would decompose, in its place", "O₂ gas at 1000 K and 1 bar", "solid TiO₂ from the Materials Project"]}, "opposite_growth": {"chemical_potentials_from_elements_at_0_K_eV": {"Ti": -2.68}, "in_equilibrium_with": ["the phases into which the crystal would decompose, in its place", "elemental Zn", "solid TiO₂ from the Materials Project", "solid Zn₄B₆O₁₃ from the Materials Project", "solid ZnB₄O₇ from the Materials Project"], "adds_to_formation_energy_eV": 5.1}, "unpaired_electrons": {"+4": 2, "+3": null, "+1": 1, "0": 0, "-3": 1, "-4": 0}, "capture_of_a_carrier": {"charge_before": -3, "captures": "electron", "zero_phonon_line_eV": 2.12, "relaxation_energy_eV": 1.16, "mean_phonon_energy_meV": 99, "huang_rhys_factor": null, "classical_barrier_to_nonradiative_capture_eV": 0.2, "emission_peak_if_radiative_eV": 0.96, "emission_width_at_300_K_eV": 0.82}}, "ground_state": {"method": "r²SCAN", "program": "our DFT code", "energy_above_hull_meV_per_atom": 72, "magnetic_order": "none"}, "notes_on_the_results": {"notes": ["Aligned by the mean electrostatic potential, HSE06's valence-band top lies 0.83 eV below r²SCAN's, and its conduction-band bottom 0.56 eV above r²SCAN's, whose gap is 2.99 eV with the supercell's settings. Unless it is said below, a deep level stays put while those edges move, so its depth changes by that edge's shift.", "The level (+2/+1) isn't given: a further electron may well be held like the one before it, but this method can't show how deeply. Whatever that state's energy, the charges +3 and +1 cross 1.04 eV above the valence-band top and 3.34 eV below the conduction-band bottom. The charge of +1 may not be stable at all, since the state at a charge of +2 may lie lower. The level (0/−3) takes more than one electron at once (negative U), and there the charge −1 lies 0.39 eV higher and −2 lies 0.27 eV higher. At the level (−3/−4) the hole is localised on a single O (one with 1 B, 1 Ti and 1 Zn neighbours). Its energy is taken from the orbital that it empties, in the distorted cell with that orbital filled, since r²SCAN would spread it out, and moves with the valence-band top from r²SCAN to HSE06.", "At a charge of −4, its 6 nearest O (at first 1.95 to 2.01 Å away) move by 0.2 to 0.4 Å outwards. At a charge of 0, one O atom nearby moves 1.9 Å, and then has 2 O at 1.41 to 1.50 Å. At a charge of +1, with one unpaired electron and 71% of the atoms' spin on two O, one O atom nearby moves 1.9 Å, and then has 2 O at 1.41 to 1.49 Å. At a charge of +3, with one unpaired electron and 72% of the atoms' spin on one O, one O atom nearby moves 2.0 Å, and then has 2 O at 1.41 to 1.49 Å, and 5 atoms have between them formed 3 O–O bonds of 1.41 to 1.50 Å. At a charge of +4, with two unpaired electrons and 36% of the atoms' spin on one O, one O atom nearby moves 1.9 Å, into the empty site, and then has 2 O at 1.37 to 1.43 Å, and 5 atoms have between them formed 3 O–O bonds of 1.37 to 1.50 Å. At a charge of −3 the defect has the localised hole. 75% of its orbital is on one O, with 7% on another O nearby. The first O's bond to B, of 1.34 Å, lengthens by 0.03 Å, its bond to Zn, of 1.93 Å, lengthens by 0.07 Å, and its bond to Ti, of 2.24 Å, lengthens by 0.89 Å. The O moves 0.63 Å relative to those neighbours.", "At a charge of −2 it or the atoms near it can rearrange, but the best such structure that was found misses being stable by 0.27 eV where it comes nearest: its 6 nearest O (at first 1.95 to 2.01 Å away) move by up to 0.4 Å outwards and 0.5 Å inwards, and two O have formed a bond of 1.49 Å.", "These energies put the crystal 72 meV per atom above its competing phases of other formulas, so it is taken as level with them, which narrows the chemical potentials' range or fixes them.", "At a charge of −3 the defect can capture an electron from the conduction-band bottom, which frees 2.12 eV. The atoms then move, by 4.6 amu^½ Å in mass-weighted distance, and give 1.16 eV to phonons, so the emission peaks at 0.96 eV. Of that relaxation, 0.52 eV is the correction for the cell's size, mostly for the ions' polarisation beyond it. The motion and its forces are only those within the cell. By the forces that set off that motion, the phonons' mean energy is 99 meV, and so the Huang–Rhys factor is 12. That makes the band 0.80 eV wide at half its height in the cold, and 0.82 eV at 300 K. The two states' parabolas cross 0.20 eV up, which is the classical barrier to capture without light. Any error in HSE06's gap passes into these energies. Stiff modes rule the phonons' mean energy, and far softer ones the atoms' motion, so that Huang–Rhys factor can't be trusted. The electron is taken from its band's edge, though by this method it first traps itself in this crystal, by 0.74 eV, which would lower the zero-phonon line by as much. In our tests in GaN, this method's emission peaks were 0.15 to 0.9 eV too low.", "At a charge of −2 or above, the vacancy's holes can bond the anions around it in many ways. So further starting structures brought those anions together, or moved one towards the empty site. The most promising new structures, if any, were also relaxed in r²SCAN, and count where it finds them clearly lower. A still lower one isn't ruled out. The spin isn't settled, since with three unpaired electrons the charge of +3 lies only about 0.08 eV higher than with one.", "These further numbers aren't settled. A state at a charge of +2 isn't counted, since this method can't put a further, loosely held hole on the same footing as the trapped first one. If it is counted, then by r²SCAN's own states, at +4, +3, +2, +1, 0, −1, −2, −3 and −4, without the trapped one, the metastable (+3/+2) lies 1.54 eV above the valence-band top.", "There is only a bound on the energy at a charge of +2, so the levels on either side aren't settled. With the Fermi level at the conduction-band bottom, Zn on Ti's site and a distant vacancy of Zn together cost 2.9 eV less, so there this vacancy may turn into such a pair. By this method a hole also traps itself in the perfect crystal, by 0.75 eV, so no more than the rest of its depth binds it to the defect.", "These numbers aren't settled, and are only for information. The charges that came out stable are +4, +3, +1, 0, −3 and −4. With the Fermi level at the valence-band top, the formation energy came out at 7.69 eV or less at a charge of +2. A bound isn't a run's energy, but that of the next charge with a weakly bound carrier added. Counted from the valence-band top, the runs put the level (+3/+1) at 1.04 eV.", "O₂ is taken as no richer than at 1000 K and 1 bar, and all else is at 0 K. With the Fermi level less than 0.54 eV below the conduction-band bottom its energy is below zero, so it would form until it had pushed the Fermi level back. No growth is in equilibrium with so unstable a crystal. Its own atoms' chemical potentials are on average 0.07 eV higher than those that are used, and one element's may be many times that, which would shift the formation energies, but not the levels.", "The size correction reaches 2.0 eV, so the energy at a charge of −4 is less sure. The level (+4/+3) lies inside r²SCAN's own valence band, and would leave the gap if it moved with that edge to HSE06's. By this method, the last hole at a charge of +4 is bound hardly more deeply, if at all, than one that traps itself in the perfect crystal, which gains 0.75 eV with its self-interaction avoided. So it may belong or pass to the host, and that charge may not be stable. Each charge's spin was chosen at a k-point that splits degenerate levels, and in PBEsol unless another came close there, so a higher one may be the true one. Only the nearest neighbours are listed, so longer bonds may be left out. In such a compound of Ti, HSE06's gap may be too wide as well as too narrow, and the levels' depths err with it. The edges' error also passes into the formation energies of charged states, and of those with a shallow or localised carrier."]}, "run_times": {"this_property": ["Our DFT code, r²SCAN single point (20 atoms, 48 k-points): 5 s on 4 vCPUs (AMD EPYC).", "Our DFT code, HSE06 single point with band energies (20 atoms, 36 k-points, bands at 5 k-points): 2.6 min on 16 vCPUs (Intel Xeon).", "Our DFT code, r²SCAN single point with band energies (20 atoms, 96 k-points, bands at 4 k-points): 15 s on 4 vCPUs (Intel Xeon).", "Our DFT code, r²SCAN DFPT Γ-point phonons, permittivity and Born charges with their ground state (20 atoms, 48 k-points, further k-points of its own for the field's response): 46 s on 16 vCPUs (Intel Xeon).", "pydefect, finite-size charge corrections, 84 runs: 2 to 7 s each on 4 vCPUs (AMD EPYC), summing to 3.3 min.", "Its runs, timed or not, include those on the perfect crystal, and any on an element, but not those behind its hull of competing phases."]}}